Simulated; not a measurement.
{"formula": "C6H6Cl2CuN4", "space_group": "P-1", "property": "effective masses", "method": {"name": "r²SCAN+rVV10 without spin–orbit coupling or phonons, as the bare bands' conductivity masses, averaged over each edge's carriers at 300 K", "program": "The DFT code and BoltzTraP2 26.3.1"}, "notes": ["A carrier's mass is the harmonic mean over directions.", "The distance to the next band is the least at one k-point, among the states within 0.1 eV of the edge.", "A density-of-states mass is that of one band with both spins which would hold as many carriers.", "The moments are held in their order, which a real crystal may have lost at 300 K. Another order, even of nearly the same energy, can halve or double a heavy mass.", "Values are capped at 50 mₑ. A heavier mass is only rough, and the interpolation's noise can make it far too light.", "Coordinates of k are in the reciprocal axes of the conventional cell.", "The remaining notes are on the crystal's structure and ground state.", "Another structure of this formula may hold other molecules, as an isomer does, and then isn't a form of the same compound.", "Without a U, the gap in r²SCAN+rVV10 of a compound with moments on an open d shell can be several times too narrow.", "r²SCAN+rVV10 can choose the wrong magnetic order, or give one to a crystal that really has none."], "caution": "Some of these results are doubtful; see the notes after them.", "structure": {"cell": {"a": 6.693, "b": 7.91, "c": 9.668, "alpha": 67.99, "beta": 71.57, "gamma": 90.39}, "sites": [["Cu", "2i", 0.2052, 0.4217, 0.0588], ["C", "2i", 0.2131, 0.1786, 0.3778], ["C", "2i", 0.2158, 0.1369, 0.5292], ["C", "2i", 0.2377, 0.2803, 0.576], ["C", "2i", 0.2614, 0.4598, 0.4676], ["C", "2i", 0.263, 0.4914, 0.3159], ["C", "2i", 0.2973, 0.6835, 0.195], ["N", "2i", 0.2356, 0.3528, 0.2728], ["N", "2i", 0.307, 0.6716, 0.045], ["N", "2i", 0.3491, 0.8189, 0.928], ["N", "2i", 0.3889, 0.9431, 0.8129], ["H", "2i", 0.1682, 0.7591, 0.231], ["H", "2i", 0.1922, 0.0734, 0.3354], ["H", "2i", 0.1984, -0.0054, 0.61], ["H", "2i", 0.236, 0.253, 0.6951], ["H", "2i", 0.281, 0.5751, 0.4992], ["H", "2i", 0.4478, 0.757, 0.1787], ["Cl", "2i", 0.1652, 0.1363, 0.0686], ["Cl", "2i", 0.2067, 0.5498, 0.8068]], "relaxed_in": "r²SCAN+rVV10", "starting_structure": "a measured one from the Crystallography Open Database"}, "values": {"electron_mass_mₑ": 15, "electron_masses_by_direction_mₑ": {"at 5° from c": 6.1, "at 13° from the normal to the ac plane": 33, "at 21° from the normal to the bc plane": "over 50"}, "electron_density_of_states_mass_mₑ": 11, "effective_density_of_conduction_states_at_300_K_per_cm3": 9e+20, "conduction_bottom_at": "zone-boundary point k = (0, 0.5, 0)", "distance_to_the_next_conduction_band_of_its_spin_eV": 0.0, "distance_to_the_conduction_bottom_of_the_other_spin_eV": 1.81, "hole_mass_mₑ": 9.9, "hole_masses_by_direction_mₑ": {"at 5° from c": 4.2, "at 13° from the normal to the ac plane": 18, "at 20° from the normal to the bc plane": "over 50"}, "hole_density_of_states_mass_mₑ": 7.3, "effective_density_of_valence_states_at_300_K_per_cm3": 5e+20, "valence_top_at": "zone-boundary point k = (0, 0.5, 0.5)", "distance_to_the_next_valence_band_of_its_spin_eV": 0.0, "distance_to_the_valence_top_of_the_other_spin_eV": 0.1}, "ground_state": {"method": "r²SCAN+rVV10", "program": "dft", "energy_above_hull_meV_per_atom": 330, "magnetic_order": "ferromagnetic", "kind_of_order_is_decided_in_this_method": false}, "notes_on_the_results": {"notes": ["Electrons, whose edge lies at the zone-boundary point k = (0, 0.5, 0): 6.07 mₑ at 5° from c, 32.8 at 13° from the normal to the ac plane and 200 at 21° from the normal to the bc plane, with a harmonic mean of 15.0. Their density-of-states mass, that of one band with both spins which would hold as many carriers as all their valleys do, is 10.9 mₑ. At the edge's own wavevector, the next band of its spin lies 0.06 eV higher. Among the states within 0.1 eV of the edge, that vertical distance falls to zero. The other spin's edge lies about 1.81 eV higher.", "Holes, whose edge lies at the zone-boundary point k = (0, 0.5, 0.5): 4.17 mₑ at 5° from c, 18.3 at 13° from the normal to the ac plane and 140 at 20° from the normal to the bc plane, with a harmonic mean of 9.95. Their density-of-states mass, that of one band with both spins which would hold as many carriers as all their valleys do, is 7.34 mₑ. At the edge's own wavevector, the next band of its spin lies 0.06 eV lower. Among the states within 0.1 eV of the edge, that vertical distance falls to zero. The other spin's edge lies about 0.10 eV lower.", "HSE06 puts the conduction bottom at zone-boundary point k = (0.5, 0, 0), so the electrons' masses may differ from these.", "HSE06 puts the valence top at zone-boundary point k = (0.5, 0.5, 0.5), so the holes' masses may differ from these.", "The gap of these bands, 1.35 eV, is well under HSE06's, 3.16, but HSE06 can overstate the gaps of such compounds, so either may be the nearer.", "The remaining notes are on the crystal's structure and ground state.", "Another structure of this formula, in space group P2_1, lies 150 meV per atom below the crystal.", "The magnetic order is undecided, since the lowest states are too close to rank with confidence.", "The gap depends on the order: in r²SCAN+rVV10 and on the same k-points, another state, with opposed spins and no net moment, has a gap that is 0.08 eV wider."], "on_the_method": {"known_error": "We have no test on magnets or on crystals of molecules or on bands as narrow as its electrons' and holes', whose masses depend strongly on the functional, and whose real carriers often hop as small polarons."}}, "run_times": {"this_property": ["r²SCAN+rVV10 single point with band energies, 5 runs (38 atoms, 120 k-points, spin-polarised): from 35 s (bands at 1 k-point) to 1.7 min (bands at 320 k-points) on 16 vCPUs, summing to 5.9 min.", "BoltzTraP2, band interpolation and Boltzmann transport (38 atoms, 8 bands, 309 irreducible k-points): 4 s on 4 vCPUs (AMD EPYC).", "Together these used 95 vCPU-minutes."]}}